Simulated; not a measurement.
{"formula": "Y2MnAuC", "space_group": "P4/mmm", "property": "magnetic ground state among collinear orders", "method": {"name": "r²SCAN", "program": "dft", "known_error": "On metals of V to Ni other than oxides and halides in our tests, it told rightly whether a magnet has a net moment or is an antiferromagnet in 82 of 96, made strong magnets' net moments 14% too large on average, and gave moments to 13 of 22 that have no magnetic order. Its competing phases and elements may have used any of our builds. Put on one zero, their energies agreed within 0.13 meV per atom in nine of ten, but about one magnetic run in fifty ended in another state."}, "notes": ["The moments are spins alone, and a site's is that within a sphere whose radius is about 0.4 of its atom's shortest bond.", "The values with spin–orbit coupling rest on a further run, with no atom moved and the spins started along c. All the others leave it out.", "Plain r²SCAN's moments in the antiferromagnetic metals that we tested were about right where the measured ones are large, but 1 to 2 μB too high where those are about 2 μB or less. Plain r²SCAN also gives moments, small or large, to many metals that have no magnetic order."], "caution": "Some of these results are doubtful; see the notes after them.", "structure": {"cell": {"a": 4.942, "c": 3.911}, "sites": [["Y", "2e", 0, 0.5, 0.5], ["Mn", "1a", 0, 0, 0], ["Au", "1c", 0.5, 0.5, 0], ["C", "1b", 0, 0, 0.5]], "relaxed_in": "r²SCAN", "starting_structure": "a calculated one from the Alexandria database"}, "values": {"magnetic_order": "antiferromagnetic", "kind_of_order_is_decided_in_this_method": true, "net_moment_μB_per_formula_unit": 0.0, "site_moments_μB": {"Mn": [3.02, -3.02]}, "with_spin_orbit": {"sizes_of_spin_moments_μB": {"Mn": 3.03}}, "without_it_on_the_same_k_points": {"sizes_of_spin_moments_μB": {"Mn": 3.02}}, "list_of_orders": [{"order": "the ground state's order (spins opposed in all of the Mn–Mn pairs at 3.92 Å and none at 4.96 Å)", "energy_meV_per_magnetic_atom": -199}, {"order": "spins opposed in all of the Mn–Mn pairs at 3.92 Å and all at 4.96 Å", "energy_meV_per_magnetic_atom": -125}, {"order": "spins opposed in all of the Mn–Mn pairs at 3.92 Å and half at 4.96 Å", "energy_meV_per_magnetic_atom": -60}, {"order": "parallel spins", "energy_meV_per_magnetic_atom": 0}]}, "ground_state": {"method": "r²SCAN", "program": "dft", "energy_above_hull_meV_per_atom": 0}, "notes_on_the_results": {"notes": ["By their coarse meshes of k-points, the list's energies can be several meV off.", "Spins are opposed in all of the Mn–Mn pairs at 3.91 Å and in none at 4.94 Å. The spins form alternating (001) layers, 3.9 Å apart.", "This is the lowest state found from six collinear starts. The list's distances and energies, per Mn, are from rougher runs with fewer k-points, on the structure relaxed from parallel spins. With the two compared states relaxed and with the full k-points, this state lies 198 meV per Mn below parallel spins. The list leaves out further states, from +57 up."]}}